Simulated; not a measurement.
{"formula": "Mg2Ni2Cu", "space_group": "P4/mbm", "property": "electric field gradients and quadrupole couplings", "method": {"name": "r²SCAN", "program": "our DFT code", "known_error": "In our tests on 74 crystals, 83 quadrupole couplings of various elements lay typically 10% from the measured ones, and within 25% four times in five, though small ones can be far off."}, "notes": ["The gradients are for atoms at rest. Vzz is the tensor's principal value of largest size. A coupling is the size of eQVzz/h, for the isotope's tabulated quadrupole moment Q (Stone, IAEA, INDC(NDS)-0833, 2021).", "The gradient at Ni is less sure than the known error says. In our repeats of gradients over 0.3 × 10²¹ V/m² that passed our other checks, our DFT code's and VASP's sizes differed by over a quarter at 17 of 48 sites of Ni and 12 of 44 of Ir, against 4% of all others."], "caution": "Some of these results are doubtful; see the notes after them.", "structure": {"cell": {"a": 6.058, "c": 3.883}, "sites": [["Mg", "4g", 0.1736, 0.6736, 0], ["Ni", "4h", 0.3691, 0.8691, 0.5], ["Cu", "2b", 0, 0, 0.5]], "relaxed_in": "r²SCAN", "starting_structure": "a calculated one from the Alexandria database"}, "values": {"sites": {"Mg": {"Vzz_1e21_V_per_m2": 1.68, "asymmetry": 0.83, "isotope": "25Mg", "quadrupole_coupling_size_MHz": 8.07, "highest_NQR_line_MHz": 2.2}, "Ni": {"Vzz_1e21_V_per_m2": -2.9, "asymmetry": 0.15, "isotope": "61Ni", "quadrupole_coupling_size_MHz": 11.4, "highest_NQR_line_MHz": 5.71}, "Cu": {"Vzz_1e21_V_per_m2": 5.34, "asymmetry": 0.0, "Vzz_axis": "along c", "isotope": "63Cu", "quadrupole_coupling_size_MHz": 28.4, "highest_NQR_line_MHz": 14.2}}}, "ground_state": {"method": "r²SCAN", "program": "our DFT code", "energy_above_hull_meV_per_atom": 97, "magnetic_order": "none"}, "notes_on_the_results": {"notes": ["By Löwdin's projections, Cu's d orbitals hold 9.80 electrons, and dxy + dx²−y² − (dxz + dyz)/2 − dz² is −0.05, with z along the axis of Vzz. These counts move charge from anions to cations, so they compare only between sites with like neighbours, and to about 0.03 electron. A positive imbalance makes Vzz more positive, but uneven p orbitals, which aren't counted, often outweigh it.", "At Mg and Ni, a coarser mesh of k-points may change the gradient by up to a quarter, or by 0.04 × 10²¹ V/m² where it is small.", "Where the asymmetry is near 1, Vzz's sign and axis say little."]}, "run_times": {"this_property": ["Our DFT code, r²SCAN single point with electric field gradients (10 atoms, 2,816 k-points): 16 s on 16 vCPUs (Intel Xeon).", "Our DFT code, r²SCAN single point with electric field gradients (10 atoms, 1,296 k-points): 68 s on 4 vCPUs (Intel Xeon).", "Our DFT code, r²SCAN single point (10 atoms, 576 k-points): 54 s on 4 vCPUs (Intel Xeon).", "Together these used 12 vCPU-minutes."]}}